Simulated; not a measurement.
{"formula": "Ca2ZnSi2O7", "space_group": "P-42_1m", "property": "the electronic and static permittivities, Born charges and optical vibrations at Γ", "method": {"name": "a repeat of the dielectric response, starting from the crystal as relaxed in r²SCAN", "program": "VASP 6.6.1", "run_in": "r²SCAN", "the_first_calculation_was_run_in": "r²SCAN", "as_run": ["VASP calculated the response to a field from finite fields, and the vibrations at Γ from displacements in r²SCAN, for the crystal as our DFT code relaxed it."], "by_quantity": ["birefringence: r²SCAN, of the electrons alone, at long wavelengths; in size", "refractive index: r²SCAN, of the electrons alone, at long wavelengths"], "the_first_calculation_in_general": "Perturbation theory gives the electronic permittivity and, except in most magnets, the Born charges. Where it can't take the ground state's functional, another stands in. Harmonic vibrations give the ions' part. Against measurements, r²SCAN's electronic permittivity was typically 5% off (HSE06's 2%), at worst 31% high or 66% low, and the top frequency 3%. Across 120 crystals, r²SCAN's static permittivity was typically 4% off below 20, and 21% above. Our DFT code gives the electrons' response and force constants. A repeat uses VASP. Our own scripts take slopes where runs give only forces or Berry phases, impose symmetry and sum rules, find the modes, and apply Gonze and Lee's formulas.", "caveats": ["VASP's response to a field is on a fixed k-mesh, and unlike our DFT code's has no test of its own error."]}, "notes": ["VASP calculated the response to a field from finite fields, and the vibrations at Γ from displacements in r²SCAN, for the crystal as our DFT code relaxed it.", "VASP's response to a field is on a fixed k-mesh, and unlike our DFT code's has no test of its own error. We set its finite fields up to 2.5 times as strong as those from which VASP warns of tunnelling."], "structure": {"cell": {"a": 7.81, "c": 4.992}, "sites": [["Ca", "4e", 0.1681, 0.6681, 0.4967], ["Zn", "2a", 0, 0, 0], ["Si", "4e", 0.359, 0.859, 0.066], ["O", "2c", 0, 0.5, 0.8167], ["O", "4e", 0.3584, 0.8584, 0.746], ["O", "8f", 0.0823, 0.1852, 0.7796]], "relaxed_in": "r²SCAN", "starting_structure": "a measured one from the Crystallography Open Database"}, "values": {"electronic_permittivity": 2.87, "static_permittivity": 10.7, "refractive_index": 1.695, "birefringence": 0.009, "lowest_optical_vibration_at_Γ_in_cm⁻¹": 53, "highest_vibration_at_Γ_without_the_longitudinal_shift_in_cm⁻¹": 1027, "highest_vibration_at_Γ_with_the_longitudinal_shift_in_cm⁻¹": 1089}, "notes_on_the_results": {"notes": ["Electronic permittivity ε∞, with the ions held: 2.88 in the plane of a and b and 2.85 along c, with a mean of 2.87. Well below the gap and above the vibrations, the mean gives a refractive index of 1.695, and the birefringence is 0.009, with the lower index for a field along c.", "Born charges in e, as means over directions: Ca +2.40 (principal values +2.16, +2.36 and +2.69), Zn +2.01 (principal values +1.66, +2.19 and +2.19), Si +2.87, O1 −1.92 (principal values −2.85, −1.55 and −1.37), O2 −1.74 (principal values −2.19, −1.60 and −1.43), O3 −1.79 (principal values −2.18, −1.69 and −1.50).", "Static permittivity, with the ions free and the cell held: 12.5 in the plane of a and b and 7.26 along c, with a mean of 10.7. Of the 7.87 that the ions add to the mean, 3.91 comes from the vibration at 123 cm⁻¹ (kinetic energy 44% Ca, 33% O and 15% Zn). The lowest vibration that adds 0.1 or more is at 67 cm⁻¹ (52% O, 24% Ca and 17% Zn), and adds 0.14. The polar vibrations' mean frequency, weighted by what each adds and taken over inverse squares, is 149 cm⁻¹.", "Optical vibrations at Γ, without the longitudinal shift, run from 53 to 1027 cm⁻¹, and number 69. The lowest one's kinetic energy is 48% Ca and 48% O, and the highest one's 74% O and 26% Si. With the field that a long polar wave brings, the highest frequency in any direction is 1089 cm⁻¹, and that vibration's kinetic energy is 52% O and 48% Si."]}, "run_times": {"this_calculation": ["VASP, r²SCAN finite-field permittivity and Born charges with their ground state (24 atoms, 36 k-points): 28 min on 16 vCPUs (Intel Xeon).", "VASP, r²SCAN forces in one displaced cell for Γ phonons, 26 runs (24 atoms, 45 k-points): 1.7 to 10 min each on 16 vCPUs, summing to 93 min.", "Together these used 32 vCPU-hours."]}}